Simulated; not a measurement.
{"formula": "Ba3NiTa2O9", "space_group": "P-3m1", "property": "relaxed structure and ground state", "method": {"name": "LDA", "program": "dft", "in_general": "The crystal is relaxed with density functional theory in a plane-wave PAW code, using LDA, the local density approximation, with spin. DFT starts from a learned potential's guess (PET-MAD or PET-OMat) where that lies near the starting structure, and from the starting structure too where the guess goes far. A few collinear magnetic orders are tried wherever a moment survives, and the relaxation keeps the starting symmetry unless such an order lowers it. All this is at 0 K, for perfectly ordered crystals, without zero-point energy, spin–orbit coupling, a Hubbard U or long-range dispersion forces.", "caveats": ["Its PAW files were made for PBE, and in tests two programs' LDA formation energies typically differed by 0.01 eV per atom, and by 0.02 in oxides."]}, "caution": "Some of these results are doubtful; see the notes after them.", "structure": {"cell": {"a": 5.657, "c": 6.965}, "sites": [["Ba", "1a", 0, 0, 0], ["Ba", "2d", "1/3", "2/3", 0.34], ["Ni", "1b", 0, 0, 0.5], ["Ta", "2d", "1/3", "2/3", 0.8221], ["O", "3e", 0.5, 0, 0], ["O", "6i", 0.169, 0.831, 0.6722]], "relaxed_in": "LDA", "starting_structure": "a measured one from the Crystallography Open Database", "before_relaxation": {"space_group": "P-3m1", "cell": {"a": 5.755, "c": 7.075}, "sites": [["Ba", "1a", 0, 0, 0], ["Ba", "2d", "1/3", "2/3", 0.3365], ["Ni", "1b", 0, 0, 0.5], ["Ta", "2d", "1/3", "2/3", 0.8226], ["O", "3e", 0.5, 0, 0], ["O", "6i", 0.1695, 0.8305, 0.6743]]}}, "values": {"volume_Å3_per_atom": 12.87, "density_g_per_cm3": 8.4, "formation_energy_eV_per_atom": -3.065, "band_gap_eV": 1.33, "least_direct_gap_eV": 1.33, "magnetic_order": "antiferromagnetic", "net_spin_moment_μB_per_formula_unit": 0.0, "largest_atomic_spin_moment_μB": 1.54}, "measured": ["Measured at an unlisted temperature: a = 5.755 Å and c = 7.075 Å (Lufaso, Chemistry of Materials, 2004; COD 4000402). The relaxed volume is 4.9% smaller. In the measured cell, the relaxed fractional coordinates put every atom within 0.03 Å of its measured place."], "notes_on_the_results": {"notes": ["Relaxed Ba₃NiTa₂O₉: space group P-3m1, 15 atoms in the primitive cell, 12.87 Å³ per atom, 8.40 g/cm³", "Neighbours: Ba1 has 12 O (6 at 2.82 and 6 at 2.83 Å) [BaO₁₂ cuboctahedron]. Ba2 has 12 O (3 at 2.82, 6 at 2.83 and 3 at 2.88 Å) [BaO₁₂ cuboctahedron]. Ni has 6 O at 2.04 Å [NiO₆ octahedron]. Ta has 6 O (3 at 1.92 and 3 at 2.05 Å) [TaO₆ octahedron]. O1 has 2 Ta at 2.05 Å (180° apart) and 4 Ba (2 at 2.83 and 2 at 2.88 Å). O2 has 1 Ta at 1.92 Å, 1 Ni at 2.04 Å (Ta–O–Ni 177°) and 4 Ba (2 at 2.82 and 2 at 2.83 Å). The shortest Ba–Ta distance is 3.36 Å, Ba–Ni 3.45 Å, Ba–Ba 3.95 Å and Ni–Ta 3.96 Å.", "Formation energy: −3.065 eV per atom, from bcc Ba (space group Im-3m), ferromagnetic fcc Ni (space group Fm-3m), bcc Ta (space group Im-3m) and O₂ molecules.", "Magnetism: antiferromagnetic, with no net moment. Spins are opposed in 2/3 of the Ni–Ni pairs at 5.66 Å and in none at 6.96 Å. The spins form alternating (100) layers, 4.9 Å apart. The moments within atomic spheres, whose radii are about 0.4 of each atom's shortest bond and so grow with it, are Ni ±1.54, O2 ±0.07 μB.", "This is the lowest state found from five collinear starts. On the structure relaxed from parallel spins, rougher runs with fewer k-points give the states these energies in meV per Ni, by the share of Ni–Ni pairs that are opposed: this order (2/3 at 5.66 Å and none at 6.96 Å), −9.4; none at 5.66 Å and all at 6.96 Å, −4.9; 2/3 at 5.66 Å and all at 6.96 Å, −4.0; parallel, 0. With the full k-points, and relaxed only where that promised a gain, this state lies 5.6 meV per Ni below parallel spins. This order promised next to none, so its structure is the one to which the parallel start relaxed. The list leaves out the state without moments, which lies at +719.", "By our own fit to the orders' energies, the Ni–Ni pairs at 5.66 Å favour opposed spins, yet this order has 1/3 of them parallel. So a non-collinear order, which this search leaves out, is likely to be lower.", "Band gap (LDA): 1.33 eV, direct. That is in the zone of the magnetic cell, which is twice as large as the crystal's primitive cell and folds its bands."]}, "run_times": {"this_calculation": ["LDA single point, 9 runs: from 7 s (15 atoms, 36 k-points, light settings) to 25 s (30 atoms, 24 k-points, spin-polarised, light settings) on 4 vCPUs (Intel Xeon), summing to 2.4 min.", "LDA single point (30 atoms, 144 k-points, spin-polarised): 31 s on 16 vCPUs (Intel Xeon).", "LDA relaxation (15 atoms, 4×4×4 k-mesh, spin-polarised, 6 steps): 16 s on 4 vCPUs (Intel Xeon).", "LDA single point (30 atoms, 96 k-points, spin-polarised): 3.0 min on 16 vCPUs (Intel Xeon).", "LDA single point with band energies, 3 runs (30 atoms, 144 k-points, spin-polarised): from 18 s (bands at 10 k-points) to 58 s (bands at 69 k-points) on 16 vCPUs, summing to 2.1 min.", "Together these used 1.7 vCPU-hours."]}}